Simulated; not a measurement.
{"formula": "Gd2Cu2O2TeSe", "space_group": "P4mm", "property": "electric field gradients and quadrupole couplings", "method": {"name": "r²SCAN", "program": "dft", "known_error": "In our tests on 74 crystals, none a known magnet or with a U, 83 quadrupole couplings lay typically 10% from the measured ones, but small ones can be far off, and in four salts with nearly degenerate d orbitals Fe's Mössbauer splittings were mostly 1.6 to 3 times too large."}, "notes": ["The gradients are for atoms at rest. Vzz is the tensor's principal value of largest size. A coupling is the size of eQVzz/h, for the isotope's tabulated quadrupole moment Q (Stone, IAEA, INDC(NDS)-0833, 2021). A site's number counts its element's sites in the structure's order.", "Spin–orbit coupling is left out, which can move the gradients at and beside Gd and Te. In our tests it moved some heavy elements' by next to nothing, and Bi's in Bi₂Se₃ by over half.", "The gradient at Gd1 and Gd2 is less sure than the known error says: in our tests on three metals, Gd's was 0.4 to 1.6 times the measured one.", "The gradients are those of the magnetic state, whose order, uneven filling of the orbitals or slight distortion can give a site a gradient or an asymmetry that the structure's symmetry forbids. Where it makes a site's atoms differ, the largest is given. An NQR line leaves out the hyperfine field of that order, which would split it.", "The remaining notes are on the crystal's structure and ground state.", "The gap in r²SCAN is typically 20 to 30% too narrow, by our tests.", "With spin–orbit coupling a gap in r²SCAN is usually too narrow, so it needn't be nearer the real one than the gap without.", "r²SCAN can choose the wrong magnetic order, or give one to a crystal that really has none."], "caution": "The crystal's structure or ground state is in some doubt; see the notes after the results.", "structure": {"cell": {"a": 3.966, "c": 9.062}, "sites": [["Gd", "1a", 0, 0, 0], ["Gd", "1b", 0.5, 0.5, 0.2498], ["Cu", "2c", 0.5, 0, 0.6534], ["O", "2c", 0.5, 0, 0.1254], ["Te", "1a", 0, 0, 0.4578], ["Se", "1b", 0.5, 0.5, 0.8194]], "relaxed_in": "r²SCAN", "starting_structure": "a calculated one from the Open Quantum Materials Database"}, "values": {"sites": {"Gd1": {"Vzz_1e21_V_per_m2": 14.9, "asymmetry": 0.0, "isotope": "155Gd", "quadrupole_coupling_size_MHz": 457, "highest_NQR_line_MHz": 228}, "Gd2": {"Vzz_1e21_V_per_m2": 14.9, "asymmetry": 0.0, "isotope": "155Gd", "quadrupole_coupling_size_MHz": 457, "highest_NQR_line_MHz": 229}, "Cu": {"Vzz_1e21_V_per_m2": 1.02, "asymmetry": 0.11, "Vzz_axis": "at right angles to c", "isotope": "63Cu", "quadrupole_coupling_size_MHz": 5.43, "highest_NQR_line_MHz": 2.72}, "O": {"Vzz_1e21_V_per_m2": 0.55, "asymmetry": 0.77, "isotope": "17O", "quadrupole_coupling_size_MHz": 0.34, "highest_NQR_line_MHz": 0.093}, "Te": {"Vzz_1e21_V_per_m2": 13.4, "asymmetry": 0.0}, "Se": {"Vzz_1e21_V_per_m2": -1.07, "asymmetry": 0.0}}}, "ground_state": {"method": "r²SCAN", "program": "dft", "energy_above_hull_meV_per_atom": 49, "magnetic_order": "ferrimagnetic", "kind_of_order_is_decided_in_this_method": false}, "notes_on_the_results": {"notes": ["Among the atoms of Cu, Vzz lies along 2 different directions.", "By Löwdin's projections, Cu's d orbitals hold 9.85 electrons, and dxy + dx²−y² − (dxz + dyz)/2 − dz² is 0.00, with z along the axis of Vzz. These counts move charge from anions to cations, so they compare only between sites with like neighbours, and to about 0.03 electron. A positive imbalance makes Vzz more positive, but uneven p orbitals, which aren't counted, often outweigh it.", "The remaining notes are on the crystal's structure and ground state.", "The magnetic order is undecided, since the lowest states are too close to rank with confidence. Its opposed Gd moments are equal, as in an antiferromagnet, and it counts as ferrimagnetic only because no symmetry relates their sites."]}, "run_times": {"this_property": ["r²SCAN single point with electric field gradients (8 atoms, 256 k-points, spin-polarised): 2.6 min on 4 vCPUs (Intel Xeon).", "r²SCAN single point (8 atoms, 256 k-points, spin-polarised): 1.8 min on 4 vCPUs (Intel Xeon).", "Together these used 17 vCPU-minutes."]}}